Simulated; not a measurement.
{"formula": "Zn2SiS4", "space_group": "I-42m", "property": "orbital make-up of the electronic states", "method": {"name": "r²SCAN, with Löwdin's projections of the states", "program": "our DFT code", "known_error": "In our tests on 61 crystals, our DFT code and VASP agreed within 0.05 eV on a centre and 1 point on a share nine times in ten, but another choice of orbitals often changes a share by 10 to 60% of itself, and typically moves a centre by 0.1 eV, or by 0.3 for an early metal's d and 0.7 for a metal's p."}, "notes": ["Our DFT code projects the states on free atoms' orbitals, made orthogonal by Löwdin's method, and our own script averages over energy, so counts and shares are approximate.", "A shell's centre is the mean energy of the middle 80% of its filled states, over all its element's atoms, and its marks are the means around their 10% and 90% points. Its count includes its share of the bonds, so a formally empty shell has one too.", "In our tests against measurement (in arXiv:1505.05245 and arXiv:2007.11150), r²SCAN put the d states of Zn and Cd 1.6 to 3.2 eV too high.", "Energies are from the valence-band top, and states are counted down to −17 eV. A shell may have gaps between its marks, so its centre is a mean and needn't be a level. Weight in a distant band can pull a mark far out, and the centre too.", "The shares of the highest filled and the lowest empty state are means over any states that are degenerate with them. Those within 0.3 eV can differ, since a flatter band nearby can outweigh that state.", "The remaining notes are on the crystal's structure and ground state.", "The gap in r²SCAN is typically 20 to 30% too narrow, by our tests."], "caution": "Some of these results are doubtful; see the notes after them.", "structure": {"cell": {"a": 5.47, "c": 9.676}, "sites": [["Zn", "4d", 0, 0.5, 0.25], ["Si", "2a", 0, 0, 0], ["S", "8i", 0.2352, 0.2352, 0.1146]], "relaxed_in": "r²SCAN", "starting_structure": "a calculated one, made by putting other elements into a structure from the Materials Project or the Crystallography Open Database and relaxing it with the learned potential PET-OMat"}, "values": {"filled_shells": {"Zn 3d": {"electrons_per_atom": 10.0, "centre_eV": -6.07, "lower_mark_eV": -6.4, "upper_mark_eV": -5.2}, "Si 3p": {"electrons_per_atom": 2.2, "centre_eV": null, "lower_mark_eV": null, "upper_mark_eV": -2.5}, "S 3p": {"electrons_per_atom": 4.9, "centre_eV": -2.45, "lower_mark_eV": -5.9, "upper_mark_eV": -0.5}}, "shares_within_0.3_eV_of_the_valence_band_top_percent": {"S 3p": 94, "Zn 3d": 3, "the rest": 3}, "shares_within_0.3_eV_of_the_conduction_band_bottom_percent": {"S 3p": 11, "Si 3p": 6, "the rest": 82}, "shares_of_the_highest_filled_state_percent": {"S 3p": 94, "Zn 3d": 4, "the rest": 2}, "shares_of_the_lowest_empty_state_percent": {"S 3p": 8, "the rest": 91}}, "ground_state": {"method": "r²SCAN", "program": "our DFT code", "energy_above_hull_meV_per_atom": 5, "magnetic_order": "none"}, "notes_on_the_results": {"notes": ["Part of Si 3p lies far down, among the s bands, which pull its lower mark down to −12.7 eV, and can pull its centre too, which comes out at −6.83 eV, so neither is given as a value.", "The rest of the states lies in shells that aren't named, such as most elements' outer s, or in no orbital, as between the atoms. At the conduction-band bottom it is so large that the named shells are a poor description. Most metals' empty p shells aren't projected on, so their neighbours' counts and shares take in part of that weight."]}, "run_times": {"this_property": ["Our DFT code, r²SCAN single point with density of states (7 atoms, 6×6×6 k-mesh, 12×12×12 k-mesh for the density of states): 9 s on 16 vCPUs (AMD EPYC)."]}}